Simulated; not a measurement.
{"what": "the O 1s XPS line, atom by atom", "series": ["the O 1s line in this stack, by the atom's bonds and depth, with typical atoms of the commonest and the most unlike bondings", "the core lines of amorphous ZrO₂ between electrodes, by the electrode", "the O 1s line of O in each bonding at an interface, from that of the amorphous ZrO₂ there, by the stack"], "stack": "amorphous ZrO₂ between Pt(111) electrodes", "model": "The clean cell has 210 atoms and an area of 101 Å², with sides of 10.0 and 10.0 Å. It repeats the electrode and the oxide with no vacuum, so it's a shorted capacitor with two interfaces, whose outer planes of metal are 19.4 Å apart. The electrode is 5 atomic planes of fcc Pt(111). It has r²SCAN's lattice. The oxide has its exact formula, with no further oxygen for the electrode. So thin a glass lies partly in layers along the electrodes. In r²SCAN this glass's bands lie about 0.5 eV higher in its middle than near its faces, which a charged defect feels. The learned potential PET-MAD melted the oxide and cooled it over 19 ps to its bulk's density, with springs that kept the electrode whole and the layers from mixing. r²SCAN took the lowest of 2 such stacks, tried 14 local disturbances on it (none of the last round lowered it by over 0.06 eV), and relaxed its atoms and period. It is one model, and a real interface has many structures. A barrier comes from a straight line through the oxide's inner potentials, extended towards the metal, though in a glass they can bend. ", "method": "XPS binding energies by ΔSCF in VASP 6.6.1, with plane waves to 420 eV and PAW potentials, in the meta-GGA r²SCAN, the meta-GGA LAK and the GGA PBEsol, each self-consistent. A binding energy is the total energy with one core electron taken from one atom, less the ground state's, with the atoms held. The valence electrons relax about the hole. The hole is spherical and has no spin, and the other core electrons are frozen, so there are no multiplets, spin–orbit splittings, satellites or widths. The structures were relaxed beforehand in our DFT code's r²SCAN. The runs have the one k-point (¼, ¼, 0), 0.2 eV of Gaussian smearing and no spin. The electron goes to the Fermi level, so the cell stays neutral. The hole's periodic images are removed by this study's own model of a Gaussian charge between grounded plates, with the oxide's calculated optical permittivity. The metal's electrons screen the hole, partly on its own atom, whose gain is counted in the bands within about 1 eV of the Fermi level. Holes are made only in the metal and within about 5.5 Å of it, since in so small a cell a further one and its images can pull the oxide's conduction band down to the Fermi level. The PAW files are O, Pt_sv_GW and Zr_sv. Where mixing didn't settle, a run went on by direct minimisation, and any error from FEXCP is that first try's.", "known_errors": "Against measurements, this study's HSE06 values (r²SCAN's at metals) were off on average by 0.32 eV (28.4%) in 55 shifts of atoms at interfaces or defects (with the right sign in 50 of the 51 of 0.3 eV or more), 0.33 eV (12.1%) in 16 shifts between layers (with the right sign in 16 of the 16 of 0.3 eV or more) and 0.42 eV (42% of a typical shift of 1 eV) in 38 lines counted from another element's or from a metal's Fermi level. Our marks are 25% with nine right signs in ten for each of the first two groups, and 0.5 eV for the third. By those, the first misses. Without GeO₂'s values, whose miss led us to change Ge's PAW file, the first group was 0.29 eV (26.6%) off, and the first misses. 49 more measured values have no calculated one. A measured peak's assignment to a bonding is itself often inferred, and some were measured on another shell, as Ga's and Ge's 3d. Of the shifts in the first two groups, O's 12 were 0.50 eV (32.1%) off. As a test of the frozen core, HSE06's shifts between gas molecules were set against all-electron ΔSCF in PySCF: O 1s was, on average over 15 shifts, 0.02 eV (1%) off. The oxide's binding energies include this model's interface dipole, and are probably too high: against 18 measurements, such stacks' barriers for electrons in our DFT code's HSE06 were 0.8 eV off on average (25%) with oxidised interfaces and 1.3 eV (42%) with stoichiometric ones, mostly too low. In r²SCAN, in two stacks on Ru, a 4 × 4 mesh of k-points lowered the metal's line by 0.12 to 0.13 eV, which can be most of a metal atom's shift, and six of the oxide's by up to 0.06 eV (6% of a shift of 1 eV). In four stacks, twice the area moved eight of the oxide's lines by −0.07 to +0.12 eV. It raised most those whose hole draws part of an electron into the oxide, as happens where the barrier is low. ", "conventions": "A shift is positive where the binding energy is higher, and counts from a layer's mean line in the clean stack: O 1s from that of the amorphous ZrO₂. A mean line is that of the layer's regular inner atoms, with their mean initial state and the mean screening of up to three of them. In the oxide they are those 3 to 5.5 Å from the metal, which screens them more than it would a thick film, and so unevenly that this zero is uncertain by a few tenths of an eV. A shift's initial-state part is that of the core's Kohn–Sham level in the ground state, and its final-state part is the rest, which comes from how the hole is screened. Each binding energy is calculated as a difference from the same line in a gas, and put on an absolute scale by the measured O 1s at 539.9 eV in H₂O (as given in Huang, J. Chem. Theory Comput., 20, 7990, 2024). A shift uses no measured value. Bader charges are our DFT code's, in r²SCAN, without the hole. Atoms keep their numbers in the clean stack. A depth counts from the plane that divides two layers, which an interface's own atoms can lie on either side of.", "mean_lines": [{"line": "O 1s", "layer": "amorphous ZrO₂", "inner_atoms": 29, "of_which_a_hole_counts_in_the_mean": 3, "shift_eV": "the zero", "O 1s binding energy from the Fermi level, eV": {"r²SCAN": 529.15, "LAK": 529.13, "PBEsol": 529.35}, "standard_deviation_of_their_initial_state_shifts_in_PBEsol_eV": 0.2, "part of the line that is screening by the other layers, in the continuum model, eV": -0.32}], "atoms_with_a_hole": [{"atom": "O79", "place": "2.1 Å into the amorphous ZrO₂ from the electrode's outer plane at interface 1", "bonds_angstrom": {"Pt65": 2.051, "Zr183": 2.07, "Zr122": 2.138}, "bond_angles_degrees": [103, 120, 123], "bader_charge": -1.16, "O 1s shift, eV": {"r²SCAN": 0.04, "LAK": 0.01, "PBEsol": 0.1}, "parts_of_PBEsol's_shift_eV": {"initial_state": 0.5, "final_state": -0.4}, "O 1s binding energy from the Fermi level, eV": {"r²SCAN": 529.2, "LAK": 529.14, "PBEsol": 529.45}, "its_gain_of_electrons_with_the_hole_in_r²SCAN": -0.03}, {"atom": "O142", "place": "2.2 Å into the amorphous ZrO₂ from the electrode's outer plane at interface 1", "bonds_angstrom": {"Zr122": 2.148, "Pt61": 2.159, "Zr197": 2.293, "Zr186": 2.455}, "bader_charge": -1.23, "O 1s shift, eV": {"r²SCAN": 0.36, "LAK": 0.31, "PBEsol": 0.4}, "parts_of_PBEsol's_shift_eV": {"initial_state": 1.02, "final_state": -0.62}, "O 1s binding energy from the Fermi level, eV": {"r²SCAN": 529.51, "LAK": 529.44, "PBEsol": 529.75}, "its_gain_of_electrons_with_the_hole_in_r²SCAN": -0.01}, {"atom": "O109", "place": "3.7 Å into the amorphous ZrO₂ from the electrode's outer plane at interface 1", "bonds_angstrom": {"Zr186": 2.069, "Zr188": 2.175, "Zr126": 2.268, "Zr183": 2.432}, "bader_charge": -1.37, "O 1s shift, eV": {"r²SCAN": 0.89, "LAK": 0.9, "PBEsol": 0.86}, "parts_of_PBEsol's_shift_eV": {"initial_state": 0.63, "final_state": 0.23}, "O 1s binding energy from the Fermi level, eV": {"r²SCAN": 530.05, "LAK": 530.02, "PBEsol": 530.21}, "its_gain_of_electrons_with_the_hole_in_r²SCAN": 0.0}, {"atom": "O95", "place": "4.5 Å into the amorphous ZrO₂ from the electrode's outer plane at interface 2", "bonds_angstrom": {"Zr168": 2.042, "Zr152": 2.08, "Zr206": 2.16}, "bond_angles_degrees": [96, 105, 115], "bader_charge": -1.27, "O 1s shift, eV": {"r²SCAN": 0.08, "LAK": 0.08, "PBEsol": 0.11}, "parts_of_PBEsol's_shift_eV": {"initial_state": -0.05, "final_state": 0.16}, "O 1s binding energy from the Fermi level, eV": {"r²SCAN": 529.23, "LAK": 529.2, "PBEsol": 529.46}, "its_gain_of_electrons_with_the_hole_in_r²SCAN": 0.0}, {"atom": "O148", "place": "4.4 Å into the amorphous ZrO₂ from the electrode's outer plane at interface 2", "bonds_angstrom": {"Zr210": 2.018, "Zr205": 2.144, "Zr193": 2.519}, "bond_angles_degrees": [88, 109, 156], "bader_charge": -1.28, "O 1s shift, eV": {"r²SCAN": -0.33, "LAK": -0.32, "PBEsol": -0.29}, "parts_of_PBEsol's_shift_eV": {"initial_state": -0.11, "final_state": -0.18}, "O 1s binding energy from the Fermi level, eV": {"r²SCAN": 528.82, "LAK": 528.81, "PBEsol": 529.06}, "its_gain_of_electrons_with_the_hole_in_r²SCAN": 0.0}, {"atom": "O149", "place": "3.0 Å into the amorphous ZrO₂ from the electrode's outer plane at interface 2", "bonds_angstrom": {"Zr152": 2.095, "Zr169": 2.104, "Zr154": 2.168}, "bond_angles_degrees": [99, 105, 144], "bader_charge": -1.32, "O 1s shift, eV": {"r²SCAN": 0.24, "LAK": 0.24, "PBEsol": 0.25}, "parts_of_PBEsol's_shift_eV": {"initial_state": 0.23, "final_state": 0.02}, "O 1s binding energy from the Fermi level, eV": {"r²SCAN": 529.39, "LAK": 529.36, "PBEsol": 529.6}, "its_gain_of_electrons_with_the_hole_in_r²SCAN": 0.0}], "agreement_of_the_functionals_on_those_shifts": {"margin": 0.1, "all methods": {"on_each_atom's_sign": {"agree": 4, "disagree": 0, "too_close_to_tell": 2}, "on_each_pair's_order": {"agree": 13, "disagree": 0, "too_close_to_tell": 2}}, "LAK against r²SCAN": {"on_each_atom's_sign": {"agree": 4, "disagree": 0, "too_close_to_tell": 2}, "on_each_pair's_order": {"agree": 13, "disagree": 0, "too_close_to_tell": 2}, "mean_difference": -0.01, "mean_absolute_difference_as_percent_of_the_mean_size": 5.2, "mean_absolute_difference_in_changes_between_atoms_as_percent_of_their_mean_size": 5.8}, "PBEsol against r²SCAN": {"on_each_atom's_sign": {"agree": 4, "disagree": 0, "too_close_to_tell": 2}, "on_each_pair's_order": {"agree": 14, "disagree": 0, "too_close_to_tell": 1}, "mean_difference": 0.025, "mean_absolute_difference_as_percent_of_the_mean_size": 10.8, "mean_absolute_difference_in_changes_between_atoms_as_percent_of_their_mean_size": 7.6}}, "PBEsol's initial-state shifts of all the O atoms, with no hole": [{"layer": "amorphous ZrO₂", "bonded_to": "two Zr and one Pt", "atoms": 6, "mean_eV": 0.6, "range_eV": [0.5, 0.71]}, {"layer": "amorphous ZrO₂", "bonded_to": "three Zr and one Pt", "atoms": 5, "mean_eV": 0.93, "range_eV": [0.79, 1.07]}, {"layer": "amorphous ZrO₂", "bonded_to": "two Zr", "atoms": 5, "mean_eV": -0.55, "range_eV": [-0.86, -0.33]}, {"layer": "amorphous ZrO₂", "bonded_to": "three Zr", "atoms": 50, "mean_eV": -0.14, "range_eV": [-0.66, 0.38]}, {"layer": "amorphous ZrO₂", "bonded_to": "four Zr", "atoms": 23, "mean_eV": 0.01, "range_eV": [-0.43, 0.63]}, {"layer": "amorphous ZrO₂", "bonded_to": "five Zr", "atoms": 1, "mean_eV": -0.15}], "median minutes for one hole on 32 CPUs, with each functional starting from the last one's orbitals": {"PBEsol": 12.9, "r²SCAN": 16.4, "LAK": 14.6}, "run_times": ["single points of the ground state in VASP, in PBEsol, then r²SCAN, then LAK (210 atoms): 2,753 s on 32 vCPUs (AMD EPYC).", "single points with a core hole in VASP, in PBEsol, then r²SCAN, then LAK, 6 runs (210 atoms): 1,788 to 3,761 s each on 32 vCPUs (AMD EPYC, Intel Xeon)."]}